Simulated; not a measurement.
{"formula": "Bi2CoRuO8", "space_group": "Cmmm", "property": "Mössbauer parameters", "of": {"nucleus": "99Ru"}, "method": {"name": "r²SCAN", "program": "dft", "known_error": "In our tests its isomer shifts missed 11 measured ones by 0.06 mm/s on average, of a range of 1.9."}, "notes": ["The parameters are for atoms at rest. Velocities are for the γ ray of 89.4 keV. They are calculated without the U, on the structure and in the magnetic order that r²SCAN+U gave. The coupling is eQVzz, for the excited level's tabulated quadrupole moment Q of +231 mb (Stone, IAEA, INDC(NDS)-0833, 2021).", "The hyperfine field rests on the calculated magnetic order, leaves out its orbital and dipolar parts, which can be as large, and isn't given as a value. In our tests on two oxides, with parallel spins, it was 0.9 and 2.9 times the measured one.", "The isomer shift is against Ru metal, from the density at the nucleus by a straight line that is fitted to the measured shifts of 11 sites. Four of those are complex ions, which we calculated in salts of our own choice. We haven't compared this nucleus's calculated couplings with measured ones.", "Spin–orbit coupling is left out, which can move the gradients at and beside Bi. In our tests it moved some heavy elements' by next to nothing, and Bi's in Bi₂Se₃ by over half.", "The gradients are those of the magnetic state, whose order, uneven filling of the orbitals or slight distortion can give a site a gradient or an asymmetry that the structure's symmetry forbids.", "The gradient at Ru depends on how its open d shell is filled, which spin–orbit coupling, left out here, can change. In our tests on four salts of Fe with nearly degenerate d orbitals, the splittings were mostly 1.6 to 3 times too large.", "The remaining notes are on the crystal's structure and ground state.", "The magnetic orders were compared without spin–orbit coupling, which is strong on Ru, and can change which is lowest.", "r²SCAN+U can choose the wrong magnetic order, or give one to a crystal that really has none."], "caution": "The crystal's structure or ground state is in some doubt; see the notes after the results.", "structure": {"cell": {"a": 6.673, "b": 6.637, "c": 6.667}, "sites": [["Bi", "4k", 0, 0, 0.247], ["Co", "2b", 0.5, 0, 0], ["Ru", "2c", 0.5, 0, 0.5], ["O", "4g", 0.2044, 0, 0], ["O", "4h", 0.2072, 0, 0.5], ["O", "8n", 0, 0.3181, 0.2653]], "relaxed_in": "r²SCAN+U (U = 2.3 eV on Co)", "starting_structure": "a calculated one from the Alexandria database"}, "values": {"sites": {"Ru": {"isomer_shift_mm_per_s": -0.13, "quadrupole_coupling_mm_per_s": 0.65, "Vzz_1e21_V_per_m2": 8.44, "asymmetry": 0.75, "Vzz_axis": "along a (towards a neighbouring O)", "contact_hyperfine_field_T": null}}}, "ground_state": {"method": "r²SCAN+U", "program": "dft", "energy_above_hull_meV_per_atom": 76, "magnetic_order": "antiferromagnetic"}, "notes_on_the_results": {"notes": ["At Ru the calculation gives a contact hyperfine field of size 36.6 T.", "By Löwdin's projections, Ru's d orbitals hold 6.05 electrons, and dxy + dx²−y² − (dxz + dyz)/2 − dz² is +0.31, with z along the axis of Vzz. These counts move charge from anions to cations, so they compare only between sites with like neighbours, and to about 0.03 electron. A positive imbalance makes Vzz more positive, but uneven p orbitals, which aren't counted, often outweigh it.", "The remaining notes are on the crystal's structure and ground state.", "In its magnetic order, a distortion shifts atoms by up to 0.03 Å, which is averaged out in the structure that is given.", "The electrons with a U may settle in several states, and this is the lowest that a search found in this cell.", "The crystal has moments on Ru, which has no U, and in our tests on such compounds so narrow a gap in r²SCAN+U was typically a seventh of HSE06's."]}, "run_times": {"this_property": ["r²SCAN single point (24 atoms, 36 k-points, spin-polarised): 2.6 min on 4 vCPUs (AMD EPYC).", "r²SCAN single point, 2 runs (24 atoms, 324 k-points, spin-polarised): 2.0 to 2.1 min each on 16 vCPUs (AMD EPYC).", "r²SCAN single point with electric field gradients, 2 runs (24 atoms, spin-polarised): 1.7 min (324 k-points) and 3.9 min (630 k-points) on 16 vCPUs (AMD EPYC).", "Together these used 2.7 vCPU-hours."]}}